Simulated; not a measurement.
{"material": "HfO2 with Zr on 25% of the cation sites, with the dopants filling adjacent cation planes in turn, normal to the polar phase's a axis, stress-free", "series": ["HfO2 with 8 Zr on cation sites, in a cell of 32 formula units, stress-free: the dopants' arrangement changes", "HfO2 with n Zr on cation sites, in a cell of 32 formula units, with the dopants filling adjacent cation planes in turn, normal to the polar phase's a axis, stress-free: the number n changes"], "method": "Plane-wave PAW DFT in our DFT code, with static nuclei, in a neutral periodic cell of 32 formula units, Hf24Zr8O64. Structures were searched with the learned potential PET-MAD, which also proposed the steps, and relaxed on r²SCAN+rVV10's forces at the k-point (¼, ¼, ¼). Values in r²SCAN, PBEsol and LDA are each relaxed again in that functional, on its own lattice, and HSE06's are single points on the r²SCAN+rVV10 structures. Energies, gaps and charges are taken on four k-points that include Γ, after a search for lower electronic states, which also tries spin in the main method, and in the others if the gap is narrow. A gap is between the last filled and the first empty level there, a defect's included. The smooth cutoff is centred at 570 eV, or 510 eV in HSE06. The cell's edges are free and its angles held. The polar phase's long axis is a, its polar and spacer layers alternate along b, and its polar axis is c. Space groups are those of the pure oxides. The starting state was tested for a plateau by relaxing its atoms further, towards 0.001 eV/Å, and then its cell if they moved, and any fall of over 0.5 meV per formula unit was kept. The reversed states and any minimum on a route weren't tested so. Coordinations are Hoppe's effective ones, with their weighted bond lengths. The dopants' and vacancies' sites aren't searched again in the reversed state, so it can differ in energy. Uniform reversal is a climbing elastic band on which the rows of anions along c are held in step, as is the ions' net shift along a and b. The atoms are otherwise free. A barrier is its top over the starting state. That top wasn't tested for a second unstable direction, so a lower way may lie beside it. The polarisation is half the charge that a reversal moves along c, by Berry phases. Those phases, and the images' and the reversed state's energies, are at (¼, ¼, ¼). The steepest slope is the field along c at which the band's own path would run downhill throughout. Nothing is relaxed in a field, so it only estimates the intrinsic coercive field. Real films switch by nuclei and moving walls, at lower fields. The free path holds no atoms, and its barrier depends on the cell's size. It was searched with PET-MAD, on which its way between the saddles rests. The other methods have only the saddle that is highest in the main one.", "known_errors": ["The checks against measurements give mean differences, for r²SCAN+rVV10 unless another method is named. Our marks were set beforehand. A value's is in brackets, and changes between compositions or stresses have to be within 50% of their size, with 80% going the right way.", "The polarisation by the tetragonal route, against spontaneous ones inferred from Y-doped HfO2 films: 12% off on 3 values (mark 20%). This met our marks.", "That polarisation, against √3 times the remanent one of (111) HfO2 films with Ce, Y or Zr: 2.1 times as large on 5 values (mark 20%); the changes are 46% off; 2 of 2 go the right way. This missed our marks. A remanent value counts only the part of a film that is polar and switches.", "The steepest slope of a uniform reversal's energy against its polarisation, on the route where it's least, against the coercive fields along c of (111) HfO2 films with Ce, Y or Zr: 7.7 times as large on 5 values (mark 50%). This missed our marks. Films switch by nuclei and moving walls.", "Barriers have no measured values. Other dopants weren't checked, nor the effects of vacancies or strain.", "VASP's r²SCAN+rVV10 differs by 4% on 22 barriers (of 74 meV per formula unit on average).", "In undoped crystals, on 24 barriers (of 106 meV per formula unit on average), the differences from the RPA are 5% for r²SCAN+rVV10, 7% for r²SCAN, 5% for PBEsol, 9% for LDA and 12% for HSE06.", "The free path is searched twice, the second time harder, and the lower sound one is kept. ", "Our DFT code warns that the Berry phases' mesh is coarse, but 2×2×4 k-points changed 15 polarisations by 0.3% at most.", "Another quasi-random arrangement of the dopants changed 48 uniform barriers by 11% on average, and 37 meV per formula unit at most."], "starting_state": {"r²SCAN+rVV10": {"a_b_c_A": [5.241, 5.029, 5.053], "volume_per_cation_site_A3": 33.29, "by_element": {"Zr": {"coordination": 6.8, "bond_A": 2.145, "bader_charge_e": 2.69}, "Hf": {"coordination": 6.8, "bond_A": 2.133, "bader_charge_e": 2.73}, "O": {"coordination": 3.4, "bond_A": 2.134, "bader_charge_e": -1.36}}, "mean_anion_shifts_from_fluorite_A": {"tetragonal_along_a": 0.353, "polar_along_c": 0.287, "antipolar_along_c": 0.285}}, "gap_eV": {"r²SCAN+rVV10": 4.69, "HSE06": 5.84}}, "uniform_reversal": {"by the tetragonal structure": {"motion": "The threefold oxygens go back through their fluorite sites, and the same layers end polar.", "barrier_meV_per_formula_unit": {"r²SCAN+rVV10": 73.5, "r²SCAN": 72.5, "PBEsol": 68.9, "LDA": 67.3, "HSE06": 69.2}, "polarisation_uC_per_cm2": {"r²SCAN+rVV10": 53.9, "r²SCAN": 52.2, "PBEsol": 54.5, "LDA": 56.8}, "steepest_slope_as_a_field_there_and_back_MV_per_cm": {"r²SCAN+rVV10": [17.3, 17.1], "r²SCAN": [16.9, 16.7], "PBEsol": [16.4, 16.1], "LDA": [17.0, 17.0]}, "reversed_state's_energy_meV_per_formula_unit": {"r²SCAN+rVV10": 0.0, "r²SCAN": 0.0, "PBEsol": 0.0, "LDA": 0.0}, "r²SCAN+rVV10": {"tetragonal_minimum": "yes", "anions'_mean_travel_against_the_cations_A": 0.574, "effective_charge_of_an_anion_over_that_travel_e": -1.95, "images": {"charge_switched_uC_per_cm2": [0.0, 7.1, 14.0, 21.0, 28.0, 34.7, 54.2, 72.9, 79.3, 86.6, 93.8, 100.7, 107.8], "energy_meV_per_formula_unit": [0.0, 9.3, 31.3, 55.3, 70.0, 73.5, 67.9, 73.5, 70.6, 55.7, 31.5, 9.4, 0.0], "largest_force_left_eV_per_A": 0.03}}, "top": {"r²SCAN+rVV10": {"a_b_c_A": [5.205, 5.059, 5.063], "volume_per_cation_site_A3": 33.34, "by_element": {"Zr": {"coordination": 6.4, "bond_A": 2.139, "bader_charge_e": 2.7}, "Hf": {"coordination": 6.4, "bond_A": 2.127, "bader_charge_e": 2.74}, "O": {"coordination": 3.2, "bond_A": 2.13, "bader_charge_e": -1.36}}, "mean_anion_shifts_from_fluorite_A": {"tetragonal_along_a": 0.29, "polar_along_c": 0.094, "antipolar_along_c": 0.058}}, "gap_eV": {"r²SCAN+rVV10": 4.95, "HSE06": 6.12}}}, "with the layers changing roles": {"motion": "The spacer layers turn polar as the polar ones turn into spacers. Halfway is the Pbcn structure, or the tetragonal one where the antipolar shift vanishes.", "barrier_meV_per_formula_unit": {"r²SCAN+rVV10": 95.6, "r²SCAN": 67.8, "PBEsol": 93.6, "LDA": 139.7, "HSE06": 53.1}, "HSE06_along_the_band": {"about": "The r²SCAN+rVV10 top is image 4, where the start is 0. HSE06 was run on each inner image whose r²SCAN+rVV10 energy over the start is positive and exceeds 80% of HSE06's at that top, and its highest counts as its top. Its own path wasn't relaxed.", "energy_by_image_meV_per_formula_unit": {"2": 36.3, "3": 53.1, "4": 49.2, "5": 25.0, "6": 7.4, "7": 25.1, "8": 49.2, "9": 53.1, "10": 36.7}}, "another_way": "In r²SCAN+rVV10 this band keeps an antipolar shift halfway, as the Pbcn structure does. A second band to the same state, begun by the tetragonal structure, has a barrier of 73.6 meV per formula unit. So this route's other values aren't for the lowest way to that state.", "polarisation_uC_per_cm2": {"r²SCAN+rVV10": 53.9, "r²SCAN": 52.2, "PBEsol": 54.5, "LDA": 56.8}, "steepest_slope_as_a_field_there_and_back_MV_per_cm": {"r²SCAN+rVV10": [17.3, 17.4], "r²SCAN": [15.3, 15.2], "PBEsol": [16.8, 16.8], "LDA": [22.6, 22.6]}, "reversed_state's_energy_meV_per_formula_unit": {"r²SCAN+rVV10": 0.0, "r²SCAN": 0.0, "PBEsol": 0.0, "LDA": 0.0}, "antipolar_shift_near_halfway_A": {"r²SCAN+rVV10": 0.39, "r²SCAN": 0.4, "PBEsol": 0.39, "LDA": 0.38}, "r²SCAN+rVV10": {"anions'_mean_travel_against_the_cations_A": 0.574, "effective_charge_of_an_anion_over_that_travel_e": -1.95, "images": {"charge_switched_uC_per_cm2": [0.0, 10.6, 22.4, 32.6, 40.5, 48.9, 53.9, 59.0, 67.4, 75.3, 85.4, 97.1, 107.8], "energy_meV_per_formula_unit": [0.0, 16.8, 57.6, 87.4, 95.7, 86.2, 78.3, 86.2, 95.7, 87.6, 58.2, 17.3, 0.0], "largest_force_left_eV_per_A": 0.04}}, "top": {"r²SCAN+rVV10": {"a_b_c_A": [5.524, 5.005, 5.13], "volume_per_cation_site_A3": 35.47, "by_element": {"Zr": {"coordination": 5.7, "bond_A": 2.095, "bader_charge_e": 2.7}, "Hf": {"coordination": 5.8, "bond_A": 2.085, "bader_charge_e": 2.74}, "O": {"coordination": 2.9, "bond_A": 2.088, "bader_charge_e": -1.36}}, "mean_anion_shifts_from_fluorite_A": {"tetragonal_along_a": 0.485, "polar_along_c": 0.082, "antipolar_along_c": 0.311}}, "gap_eV": {"r²SCAN+rVV10": 5.2, "HSE06": 6.37}}}, "across the cation planes": {"motion": "The threefold oxygens go on through a plane of cations, by the Pbcm structure. That moves charge the opposite way to the other two routes.", "barrier_meV_per_formula_unit": {"r²SCAN+rVV10": 157.7, "r²SCAN": 171.6, "PBEsol": 161.3, "LDA": 157.1, "HSE06": 190.8}, "polarisation_uC_per_cm2": {"r²SCAN+rVV10": 67.7, "r²SCAN": 68.8, "PBEsol": 67.3, "LDA": 66.9}, "steepest_slope_as_a_field_there_and_back_MV_per_cm": {"r²SCAN+rVV10": [16.4, 16.5], "r²SCAN": [17.3, 17.4], "PBEsol": [17.0, 17.0], "LDA": [17.2, 17.1]}, "reversed_state's_energy_meV_per_formula_unit": {"r²SCAN+rVV10": 0.0, "r²SCAN": 0.0, "PBEsol": 0.0, "LDA": 0.0}, "r²SCAN+rVV10": {"anions'_mean_travel_against_the_cations_A": 0.69, "effective_charge_of_an_anion_over_that_travel_e": -2.04, "images": {"charge_switched_uC_per_cm2": [0.0, 8.2, 19.4, 34.4, 50.9, 67.6, 85.6, 102.5, 116.8, 127.4, 135.3], "energy_meV_per_formula_unit": [0.0, 9.7, 42.2, 93.2, 139.6, 157.6, 136.9, 87.9, 39.2, 9.1, 0.0], "largest_force_left_eV_per_A": 0.04}}, "top": {"r²SCAN+rVV10": {"a_b_c_A": [5.273, 4.985, 4.938], "volume_per_cation_site_A3": 32.45, "by_element": {"Zr": {"coordination": 6.1, "bond_A": 2.128, "bader_charge_e": 2.68}, "Hf": {"coordination": 6.1, "bond_A": 2.112, "bader_charge_e": 2.72}, "O": {"coordination": 3.0, "bond_A": 2.102, "bader_charge_e": -1.35}}, "mean_anion_shifts_from_fluorite_A": {"tetragonal_along_a": 0.37, "polar_along_c": 0.617, "antipolar_along_c": 0.617}}, "gap_eV": {"r²SCAN+rVV10": 4.74, "HSE06": 5.77}}}}, "easiest_uniform_route": {"r²SCAN+rVV10": "by the tetragonal structure or with the layers changing roles (within 2 meV)", "r²SCAN": "with the layers changing roles", "note": "r²SCAN+rVV10 counts the second band with the layers changing roles. The other methods have only the first bands."}, "lowest_free_path_found": {"search": "PET-MAD relaxed 14 paths, towards 3 reversed states. The one that was kept, by its r²SCAN+rVV10 top, began as the route across the cation planes, taken by single rows of oxygen. It has 6 high summits in PET-MAD, of which r²SCAN+rVV10 refined 2. No path began from the second, lower band with the layers changing roles, which might have led to a lower one.", "barrier_meV_per_formula_unit": {"r²SCAN+rVV10": 57.0, "r²SCAN": 61.8, "PBEsol": 56.8, "LDA": 56.1}, "PET-MAD": {"deepest_well_on_the_way_under_both_polar_states_meV_per_formula_unit": 14}, "r²SCAN+rVV10": {"barrier_eV_per_cell": 1.82, "barrier_over_the_lowest_uniform_one": 0.78, "rows_of_oxygen_at_the_top": {"under a fifth of the way": 0, "on their way": 3, "over four fifths of the way": 5}}, "top": {"r²SCAN+rVV10": {"a_b_c_A": [5.236, 5.0, 5.043], "volume_per_cation_site_A3": 33.01, "by_element": {"Zr": {"coordination": 6.7, "bond_A": 2.145, "bader_charge_e": 2.69}, "Hf": {"coordination": 6.7, "bond_A": 2.129, "bader_charge_e": 2.73}, "O": {"coordination": 3.4, "bond_A": 2.129, "bader_charge_e": -1.36}}, "mean_anion_shifts_from_fluorite_A": {"tetragonal_along_a": 0.322, "polar_along_c": 0.81, "antipolar_along_c": 0.808}}, "gap_eV": {"r²SCAN+rVV10": 4.66, "HSE06": 5.78}}}, "changes": {"from": "HfO2 with Zr on 25% of the cation sites, stress-free", "the barrier to uniform reversal by the tetragonal structure, in meV per formula unit": {"r²SCAN+rVV10": 0.0, "r²SCAN": 0.0, "PBEsol": -0.2, "LDA": -0.1, "HSE06": -0.6, "methods_agree_on_the_sign": "too close to tell"}, "the barrier to uniform reversal with the layers changing roles, in meV per formula unit": {"r²SCAN+rVV10": 0.4, "r²SCAN": 0.3, "PBEsol": 0.1, "LDA": 0.4, "HSE06": -0.1, "methods_agree_on_the_sign": "too close to tell"}, "the barrier to uniform reversal across the cation planes, in meV per formula unit": {"r²SCAN+rVV10": -0.1, "r²SCAN": -0.1, "PBEsol": -0.1, "LDA": -0.1, "HSE06": 0.0, "methods_agree_on_the_sign": "too close to tell"}, "the barrier on the lowest free path found, in meV per formula unit": {"r²SCAN+rVV10": -2.3, "r²SCAN": -2.1, "PBEsol": -1.8, "LDA": -2.2, "HSE06": -1.5, "methods_agree_on_the_sign": "too close to tell"}, "the polarisation that reverses by the tetragonal structure, in μC/cm²": {"r²SCAN+rVV10": 0.1, "r²SCAN": 0.1, "PBEsol": 0.1, "LDA": 0.0, "methods_agree_on_the_sign": "too close to tell"}, "the polarisation that reverses across the cation planes, in μC/cm²": {"r²SCAN+rVV10": -0.1, "r²SCAN": -0.1, "PBEsol": 0.0, "LDA": -0.1, "methods_agree_on_the_sign": "too close to tell"}}, "r²SCAN+rVV10_structure_at_the_top_by_the_tetragonal_structure": {"cell_A": [[10.411, 0.0, 0.0], [0.0, 10.119, 0.0], [0.0, 0.0, 10.127]], "fractional_positions": {"Zr": "0.0026 0.0013 0.0153; 0.0026 0.0013 0.5153; 0.9974 0.2488 0.2653; 0.9974 0.2488 0.7653; 0.0026 0.5013 0.0153; 0.0026 0.5013 0.5153; 0.9974 0.7488 0.2653; 0.9974 0.7488 0.7653", "Hf": "0.2457 0.9999 0.2628; 0.2457 0.9999 0.7628; 0.2554 0.2460 0.0121; 0.2554 0.2460 0.5121; 0.2457 0.4999 0.2627; 0.2457 0.4999 0.7627; 0.2554 0.7460 0.0121; 0.2554 0.7460 0.5121; 0.5050 0.0019 0.0107; 0.5050 0.0019 0.5107; 0.4950 0.2480 0.2607; 0.4950 0.2480 0.7607; 0.5050 0.5018 0.0107; 0.5050 0.5018 0.5107; 0.4950 0.7480 0.2607; 0.4950 0.7480 0.7607; 0.7445 0.0040 0.2623; 0.7445 0.0040 0.7623; 0.7543 0.2501 0.0130; 0.7543 0.2501 0.5130; 0.7445 0.5040 0.2623; 0.7445 0.5040 0.7623; 0.7543 0.7501 0.0130; 0.7543 0.7501 0.5130", "O": "0.1498 0.1309 0.1413; 0.1025 0.1274 0.3910; 0.1498 0.1309 0.6413; 0.1025 0.1274 0.8910; 0.0938 0.3854 0.1539; 0.1571 0.3803 0.4016; 0.0938 0.3854 0.6539; 0.1571 0.3803 0.9016; 0.1498 0.6309 0.1413; 0.1025 0.6274 0.3910; 0.1498 0.6309 0.6413; 0.1025 0.6274 0.8910; 0.0938 0.8854 0.1539; 0.1571 0.8803 0.4016; 0.0938 0.8854 0.6539; 0.1571 0.8803 0.9016; 0.3989 0.1165 0.1412; 0.3519 0.1171 0.3910; 0.3989 0.1165 0.6412; 0.3519 0.1171 0.8910; 0.3424 0.3628 0.1527; 0.4076 0.3645 0.4022; 0.3424 0.3628 0.6527; 0.4076 0.3645 0.9022; 0.3989 0.6165 0.1412; 0.3519 0.6171 0.3910; 0.3989 0.6165 0.6412; 0.3519 0.6171 0.8910; 0.3424 0.8628 0.1527; 0.4076 0.8645 0.4022; 0.3424 0.8628 0.6527; 0.4076 0.8645 0.9022; 0.6480 0.1330 0.1413; 0.6010 0.1337 0.3915; 0.6480 0.1330 0.6413; 0.6010 0.1337 0.8915; 0.5923 0.3856 0.1525; 0.6577 0.3874 0.4031; 0.5923 0.3856 0.6525; 0.6577 0.3874 0.9031; 0.6480 0.6330 0.1413; 0.6010 0.6337 0.3915; 0.6480 0.6330 0.6413; 0.6010 0.6337 0.8915; 0.5923 0.8856 0.1525; 0.6577 0.8874 0.4031; 0.5923 0.8856 0.6525; 0.6577 0.8874 0.9031; 0.8975 0.1224 0.1413; 0.8501 0.1190 0.3916; 0.8975 0.1224 0.6413; 0.8501 0.1190 0.8916; 0.8429 0.3696 0.1519; 0.9063 0.3644 0.4042; 0.8429 0.3696 0.6519; 0.9063 0.3644 0.9042; 0.8975 0.6224 0.1413; 0.8501 0.6190 0.3916; 0.8975 0.6224 0.6413; 0.8501 0.6190 0.8916; 0.8429 0.8696 0.1519; 0.9063 0.8643 0.4042; 0.8429 0.8696 0.6519; 0.9063 0.8643 0.9042"}}, "run_times": ["tighter r²SCAN+rVV10 relaxations of the phases in our DFT code, 5 runs (96 atoms): 70 to 144 s each on 8 vCPUs (AMD EPYC, Intel Xeon).", "one route's r²SCAN+rVV10 relaxations and elastic bands in our DFT code, with starts and steps from PET-MAD, 4 runs (96 atoms): 532 to 2,270 s each on 8 vCPUs (Intel Xeon).", "a search for paths with PET-MAD, and its r²SCAN+rVV10 saddles in our DFT code, 2 runs (96 atoms): 1,341 to 1,766 s each on 16 vCPUs (Intel Xeon).", "r²SCAN+rVV10 single points in our DFT code, with a search for lower electronic states and Bader charges (96 atoms): 2,108 s on 8 vCPUs (Intel Xeon).", "the phases, bands and saddle relaxed again in r²SCAN, in our DFT code, with steps from PET-MAD (96 atoms): 1,878 s on 8 vCPUs (AMD EPYC).", "tighter r²SCAN relaxations of the phases in our DFT code (96 atoms): 618 s on 8 vCPUs (AMD EPYC).", "r²SCAN single points in our DFT code, with a search for lower electronic states (96 atoms): 1,245 s on 8 vCPUs (Intel Xeon).", "the phases, bands and saddle relaxed again in PBEsol, in our DFT code, with steps from PET-MAD (96 atoms): 2,891 s on 8 vCPUs (Intel Xeon).", "tighter PBEsol relaxations of the phases in our DFT code (96 atoms): 247 s on 8 vCPUs (Intel Xeon).", "PBEsol single points in our DFT code, with a search for lower electronic states (96 atoms): 298 s on 8 vCPUs (Intel Xeon).", "the phases, bands and saddle relaxed again in LDA, in our DFT code, with steps from PET-MAD (96 atoms): 1,478 s on 8 vCPUs (Intel Xeon).", "tighter LDA relaxations of the phases in our DFT code (96 atoms): 198 s on 8 vCPUs (Intel Xeon).", "LDA single points in our DFT code, with a search for lower electronic states (96 atoms): 175 s on 8 vCPUs (AMD EPYC).", "HSE06 single points in our DFT code, with a search for lower electronic states, 2 runs (96 atoms): 74 to 86 s each on one H100.", "r²SCAN+rVV10 single points in our DFT code, with a search for lower electronic states and Berry phases (96 atoms): 4,863 s on 8 vCPUs (Intel Xeon).", "r²SCAN single points in our DFT code, with a search for lower electronic states and Berry phases (96 atoms): 2,001 s on 8 vCPUs (Intel Xeon).", "PBEsol single points in our DFT code, with a search for lower electronic states and Berry phases (96 atoms): 1,564 s on 8 vCPUs (Intel Xeon).", "LDA single points in our DFT code, with a search for lower electronic states and Berry phases (96 atoms): 530 s on 8 vCPUs (AMD EPYC).", "r²SCAN+rVV10 single points in our DFT code, with a search for lower electronic states (96 atoms): 133 s on 8 vCPUs (AMD EPYC)."]}